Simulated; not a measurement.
{"formula": "Sr2IrZn2", "space_group": "C2/m", "property": "orbital make-up of the electronic states", "method": {"name": "r²SCAN, with Löwdin's projections of the states", "program": "our DFT code", "known_error": "In our tests on 61 crystals, our DFT code and VASP agreed within 0.05 eV on a centre and 1 point on a share nine times in ten, but another choice of orbitals often changes a share by 10 to 60% of itself, and typically moves a centre by 0.1 eV, or by 0.3 for an early metal's d and 0.7 for a metal's p."}, "notes": ["Our DFT code projects the states on free atoms' orbitals, made orthogonal by Löwdin's method, and our own script averages over energy, so counts and shares are approximate.", "A shell's centre is the mean energy of the middle 80% of its filled states, over all its element's atoms, and its marks are the means around their 10% and 90% points. Its count includes its share of the bonds, so a formally empty shell has one too.", "In our tests against measurement (in arXiv:1505.05245 and arXiv:2007.11150), r²SCAN put the d states of Zn and Cd 1.6 to 3.2 eV too high.", "Energies are from the Fermi level, and states are counted down to −12 eV, or −17 for Zn 3d. A shell may have gaps between its marks, so its centre is a mean and needn't be a level. Weight in a distant band can pull a mark far out, and the centre too.", "Densities of states are of both spins, and are converged to about 5%, except beside narrow peaks and in dips. Those at the Fermi level are averaged over about 0.1 eV, so beside a steep edge they take in its tail.", "The rest of the states lies in shells that aren't named, such as most elements' outer s, or in no orbital, as between the atoms. Most metals' empty p shells aren't projected on, so their neighbours' counts and shares take in part of that weight.", "The empty d shell of Sr is projected on for the shares, and not for the counts.", "The d shell of Sr is wide enough to take in part of the neighbours' states, so its weight at the Fermi level can be too high.", "These states are calculated without spin–orbit coupling, which would split Ir 5d."], "values": {"filled_shells": {"Ir 5d": {"electrons_per_atom": 8.8, "centre_eV": -2.03, "lower_mark_eV": -3.5, "upper_mark_eV": -1.2}, "Zn 3d": {"electrons_per_atom": 10.0, "centre_eV": -7.27, "lower_mark_eV": -7.5, "upper_mark_eV": -7.0}}, "states_at_the_fermi_level_per_eV_per_atom": 0.44, "mean_states_per_eV_per_atom_in_ranges_from_the_fermi_level": {"−1.5 to 0 eV": 0.51, "−0.3 to 0 eV": 0.46, "0 to 0.3 eV": 0.51, "0 to 1.5 eV": 0.64}, "shares_at_the_fermi_level_percent": {"Sr 4d": 45, "Ir 5d": 17, "Zn 3d": 1, "the rest": 37}, "states_at_the_fermi_level_per_eV_per_atom_of_its_element": {"Sr 4d": 0.49, "Ir 5d": 0.37, "Zn 3d": 0.008}}, "structure": {"cell": {"a": 11.338, "b": 4.34, "c": 11.38, "beta": 114.43}, "sites": [["Sr", "4i", 0.0018, 0, 0.1605], ["Sr", "4i", 0.2012, 0, 0.628], ["Ir", "4i", 0.3019, 0, 0.1726], ["Zn", "4i", 0.3021, 0, 0.9444], ["Zn", "4i", 0.4999, 0, 0.6173]], "relaxed_in": "r²SCAN", "starting_structure": "a calculated one from the Alexandria database"}, "ground_state": {"method": "r²SCAN", "program": "our DFT code", "energy_above_hull_meV_per_atom": 6, "magnetic_order": "none"}, "notes_on_the_results": {"notes": ["Within 1.5 eV of the Fermi level the density of states, per eV and atom and averaged over about 0.1 eV, is highest (0.99) at the lower end of that range. Within 1.5 eV of the Fermi level it is lowest (0.28) at −0.55 eV."]}, "run_times": {"this_property": ["Our DFT code, r²SCAN single point with density of states, 2 runs (10 atoms, 9×9×9 k-mesh, 17×17×17 k-mesh for the density of states): 2.0 to 2.6 min each on 16 vCPUs (AMD EPYC).", "Of these, the runs added for the analysis of the shells (methods run: r²SCAN) used 32 vCPU-minutes.", "Of these, the runs added for the analysis of the Fermi level (methods run: r²SCAN) used 42 vCPU-minutes.", "A calculation may also rest on runs that weren't added for it."]}}